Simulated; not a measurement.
{"formula": "InSe", "space_group": "C2/m", "property": "point defect", "of": {"defect": "In vacancy"}, "method": {"name": "HSE06 supercell at one k-point, with the atoms held where r²SCAN+rVV10 left them after a search in PBEsol, and corrected for its size", "program": "VASP 6.6.1, with our DFT code for the band gap and the permittivities, and pydefect 0.10.1 for the correction", "known_error": "This sort of defect wasn't checked systematically, but donors' levels deeper than 0.1 eV were 0.3 eV from measured ones on average, and anion vacancies' 0.5 eV."}, "notes": ["Charges from +3 to −3 were calculated, in a supercell of 48 atoms whose images lie 11.1 Å apart. There, at one mean-value k-point, away from Γ, VASP relaxed 22 defect structures with PBEsol, and then, with r²SCAN+rVV10, the best at each charge that the defect held. A relaxation stops, often at its first step in the second functional, once it is predicted to gain under 4 meV more in the first or 8 meV in the second, and that gain is counted. One that runs out of steps may have up to 50 meV left. The size correction (after Kumagai and Oba) uses a static permittivity of 11 to 20 by axis.", "Only the nearest neighbours are listed, so longer bonds may be left out.", "The remaining notes are on the crystal's structure and ground state.", "The gap in r²SCAN+rVV10 is typically 20 to 30% too narrow, by our tests."], "caution": "Some of these results are doubtful; see the notes after them.", "structure": {"cell": {"a": 11.752, "b": 4.106, "c": 4.711, "beta": 110.35}, "sites": [["In", "4i", 0.1131, 0, 0.4644], ["Se", "4i", 0.3424, 0, 0.8506]], "relaxed_in": "r²SCAN+rVV10", "starting_structure": "a calculated one from the Materials Project"}, "values": {"host_band_gap_eV": 1.58, "stable_charges": [3, 1, -1, -2, -3], "further_charges_may_be_stable": true, "transition_levels": [{"charges": "+3/+1", "above_valence_band_eV": 0.16, "below_conduction_band_eV": 1.41}, {"charges": "+1/-1", "above_valence_band_eV": 0.47, "below_conduction_band_eV": 1.11}, {"charges": "-1/-2", "above_valence_band_eV": 0.8, "below_conduction_band_eV": 0.77}, {"charges": "-2/-3", "above_valence_band_eV": 1.06, "below_conduction_band_eV": 0.51}]}, "ground_state": {"method": "r²SCAN+rVV10", "program": "our DFT code", "energy_above_hull_meV_per_atom": 14, "magnetic_order": "none"}, "notes_on_the_results": {"notes": ["VASP then ran HSE06 on eight of the defect's structures and on the perfect cell, with the atoms held. Those are the states that were stable in r²SCAN or might become so, and the hybrid hasn't tested any other charge. The valence-band top is the perfect cell's highest level, moved by r²SCAN's step from its k-point to the true top, and the gap of 1.6 eV is HSE06's by our DFT code.", "As the Fermi level rises through the gap, the defect's charge goes from +3 to +1, then −1, then −2, then −3. (+3/+1) lies 0.16 eV above the valence-band top and 1.41 eV below the conduction-band bottom. It takes more than one electron at once (negative U), and there the charge +2 lies 0.44 eV higher. (+1/−1) lies 0.47 eV above the valence-band top and 1.11 eV below the conduction-band bottom. It takes more than one electron at once, but there the charge 0 lies 0.01 eV higher, so near that a negative U isn't shown. (−1/−2) lies 0.80 eV above the valence-band top and 0.77 eV below the conduction-band bottom. (−2/−3) lies 1.06 eV above the valence-band top and 0.51 eV below the conduction-band bottom.", "Counting from the valence-band top, the study from r²SCAN+rVV10's energies, in the same gap, has (+3/+1) at 0.05 eV; (+1/0) at 0.32 eV; (0/−1) at 0.36 eV; (−1/−2) at 0.62 eV; (−2/−3) at 0.99 eV.", "At a charge of +1, its 3 nearest Se (at first 2.68 Å away) move by up to 0.5 Å outwards, and its nearest In (at first 2.79 Å away) moves about 0.35 Å outwards. At a charge of −1, its 3 nearest Se (at first 2.68 Å away) move about 0.1 Å outwards, and its nearest In (at first 2.79 Å away) moves about 0.55 Å outwards. At a charge of +3, one Se atom nearby moves 2.0 Å towards the site, and then has 2 Se at 2.42 to 2.87 Å and 1 In at 2.64 Å, while one other Se atom moves 1.5 Å towards the site. At a charge of −2, with one unpaired electron and 47% of the atoms' spin on one In, its 3 nearest Se (at first 2.68 Å away) move about 0.1 Å outwards, and its nearest In (at first 2.79 Å away) moves by under 0.05 Å on average. At a charge of −3, its 3 nearest Se (at first 2.68 Å away) move by up to 0.2 Å outwards and 0.1 Å inwards, and its nearest In (at first 2.79 Å away) moves about 0.5 Å inwards.", "At a charge of +3 at least one starting structure didn't settle, or rearranged the whole cell, and is left out. That near the valence-band top, and at so high a charge, (+3/+1) may not lie in the gap at all, given the error of the correction for the cell's size. Not every starting structure settled in the search for a distortion that traps a hole at a charge of −1, so a lower state at a charge of 0 may have been missed.", "The study in r²SCAN has these doubts, which the hybrid hasn't tested. Two or more of the vacancy's holes can bond the anions around it in many ways, and the search began from few of those. In our tests on cations' vacancies a wider one lowered some states by over 1 eV, and changed the stable charges of 25 of 38, mostly by adding a positive one low in the gap. So at the charges that hold that many holes the energy may be too high, and a stable charge or a level may be missing or wrong.", "The remaining notes are on the crystal's structure and ground state.", "The crystal lies 14 meV per atom above another structure of this formula, one from the Materials Project in space group R3m."]}, "run_times": {"this_property": ["Our DFT code, r²SCAN single point, 2 runs (4 atoms): 6 s (100 k-points) and 10 s (360 k-points) on 4 vCPUs (AMD EPYC).", "Our DFT code, r²SCAN single point with band energies, 5 runs (4 atoms): from 6 s (100 k-points, bands at 11 k-points) to 10 s (100 k-points, bands at 156 k-points) on 4 vCPUs (AMD EPYC), summing to 38 s.", "Our DFT code, HSE06 single point with band energies (4 atoms, 147 k-points, bands at 8 k-points): 80 s on 16 vCPUs (AMD EPYC).", "Our DFT code, r²SCAN DFPT Γ-point phonons, permittivity and Born charges with their ground state (4 atoms, 147 k-points, 784-point k-mesh for the density and further k-points of its own for the field's response): 34 s on 16 vCPUs (AMD EPYC).", "pydefect, finite-size charge corrections, 40 runs: 2 to 5 s each on 4 vCPUs, summing to 2.0 min.", "Its runs, timed or not, include those on the perfect crystal, and the semilocal search for the defect's structures."]}}